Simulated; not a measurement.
{"formula": "La2Pd4Ge3Bi", "space_group": "P-4m2", "property": "optical response and colour of a metal", "method": {"name": "r²SCAN", "program": "dft", "known_error": "In our tests on 21 metals, its reflectance near 633 nm missed the measured one by 4 percentage points in the median, but by 19 to 28 in copper, TiN and AuAl₂, and in an earlier test by 38 in VN."}, "notes": ["The spectrum is that of independent particles, without local fields or spin–orbit coupling. The free electrons' damping isn't calculated, but taken as 0.1 eV. The transitions between bands are smeared by 0.1 eV, and their lifetimes, which would smooth peaks and dips, are left out.", "A reflectance is a flat surface's at normal incidence, and the colour is that of its mirror reflection in daylight. They and ε are means over polarisations. The film is free-standing and has that mean ε, and the sunlight is AM1.5G. The sphere is far smaller than the wavelength, and a value for a range is a mean over photon energy. The dip is the lowest clear local minimum from 390 to 750 nm, and its place is only rough.", "r²SCAN misplaces the f levels of La, so the transitions from or to them are unreliable.", "The lowest plasmon is taken as the first energy at which ε₁ rises through zero with an ε₂ under 2, or under 5 if that zero is sharp. The strongest peak of energy loss can lie far higher. Over 8 eV ε₁ often grazes zero, so the plasmon can be many eV wide, and another zero could have counted. Its energy hasn't been tested against measurement."], "values": {"unscreened_plasma_energy_of_free_electrons_eV": 4.43, "least_unscreened_plasma_energy_over_polarisations_eV": 3.07, "polarisation_of_plasmon_and_onset": "across c", "lowest_plasmon_eV": 12.46, "interband_onset_eV": null, "reflectance_percent": {"450 nm": 39, "550 nm": 49, "633 nm": 48, "650 nm": 49}, "permittivity_at_633_nm": {"ε1": -1.6, "ε2": 12}, "dip_in_reflectance": {"wavelength_nm": 420, "reflectance_percent": 36}, "interband_ε2": {"0.5 eV": 72, "0.75 eV": 40, "1 eV": 29, "1.25 eV": 25, "1.5 eV": 14, "2 eV": 12, "3 eV": 8.7, "5 eV": 8.3}, "plasmonic_quality_−ε1/ε2_at_633_nm": 0.13, "colour_CIELAB": {"L*": 75, "a*": -3, "b*": 10, "C*": 10}, "sunlight_absorbed_by_an_opaque_piece_percent": 41, "daylight_through_a_10_nm_film_percent": 36, "width_of_hyperbolic_range_eV": 0.0, "absorption_of_a_small_sphere_in_water_um2_per_um3": {"400 to 700 nm": 23, "700 to 1350 nm": 6.7}, "mean_interband_ε2_from_800_to_2500_nm": 32}, "structure": {"cell": {"a": 4.425, "c": 10.638}, "sites": [["La", "2g", 0, 0.5, 0.2341], ["Pd", "1a", 0, 0, 0], ["Pd", "1b", 0.5, 0.5, 0], ["Pd", "2g", 0, 0.5, 0.6502], ["Ge", "1c", 0.5, 0.5, 0.5], ["Ge", "2g", 0, 0.5, 0.881], ["Bi", "1d", 0, 0, 0.5]], "relaxed_in": "r²SCAN", "starting_structure": "a calculated one from the Alexandria database"}, "ground_state": {"method": "r²SCAN", "program": "dft", "energy_above_hull_meV_per_atom": 62, "magnetic_order": "none"}, "notes_on_the_results": {"notes": ["The free electrons' plasma energy is 4.43 eV (5.0 across c and 3.1 along c). The plasmon is given for light polarised across c, where the crystal conducts best. That polarisation's ε₁ first rises through zero at 2.83 eV, but with an ε₂ of 7.5 that is too damped to count as a plasmon. The lowest zero that is sharp, or has little loss, is the plasmon at 12.46 eV.", "Up to 8 eV, the mean ε₂ of the transitions between bands has a local peak of 10 at 4.0 eV. For light polarised across c, the ε₂ of the transitions between bands is already over 1 at 0.3 eV, the lowest energy that is looked at, so no onset is given. A clear window, in which it stays under 1 just above the plasmon, is looked for only where the plasmon lies under 5 eV.", "At 633 nm, depending on the polarisation, it reflects 51% across c and 44% along c, a contrast of 7 points.", "Between 0.5 and 5 eV, a small sphere of it in water absorbs with its most prominent peak at 2.72 eV, where its cross-section for each volume is 31 μm² per μm³ and ε is −1.4 + 7.7i for the polarisation that absorbs most. By 5 eV that cross-section has risen further, to 56. The sphere's plasmon needs ε₁ near −3.5 and a small ε₂.", "From 1.96 eV to 2.83 eV, ε₁ is negative for one polarisation and positive for another, and that is the widest of several such stretches. But to count as hyperbolic it has to be larger in size than ε₂ in both, and no such range is 0.05 eV wide. Within that stretch it comes nearest at 2.68 eV, where ε is −1.9 + 8.0i across c and 2.2 + 8.8i along c."]}, "run_times": {"this_property": ["r²SCAN single point with independent-particle optics (10 atoms, 294 k-points, 147-point k-mesh for the optics, 182 bands, k·p interpolation between the k-points): 2.2 min on 4 vCPUs (AMD EPYC)."]}}